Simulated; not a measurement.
{"formula": "K2In3", "space_group": "I4/mmm", "property": "spin–orbit splittings at the band edges", "method": {"name": "r²SCAN with spin–orbit coupling", "program": "dft", "known_error": "In our tests on 11 semiconductors with no atom heavier than tellurium, r²SCAN's split-off energies were typically 5% under the measured ones (in Carrier and Wei, arXiv:cond-mat/0403409), while its gaps are usually too narrow, and its spin splittings have had only one test against measurement (Sakano et al., arXiv:1205.3005)."}, "notes": ["The bands, and so the gap, were made self-consistent with spin–orbit coupling, with no atom moved.", "The crystal has an inversion, which with time reversal keeps every level twofold, so no band's spins are split.", "Coordinates of k are in the reciprocal axes of the conventional cell."], "caution": "The crystal's structure or ground state is in some doubt; see the notes after the results.", "structure": {"cell": {"a": 6.847, "c": 15.277}, "sites": [["K", "4d", 0, 0.5, 0.25], ["K", "4e", 0, 0, 0.3913], ["In", "4e", 0, 0, 0.1532], ["In", "8i", 0.2964, 0, 0]], "relaxed_in": "r²SCAN", "starting_structure": "a calculated one from the Alexandria database"}, "values": {"r²SCAN_gap_without_the_coupling_eV": 0.39, "r²SCAN_gap_with_the_coupling_eV": 0.4, "valence_top_at": "zone-boundary point k = (0.5, 0.5, 0.5)", "conduction_bottom_at": "near k = (0.58, 0.42, 0)", "valence_spin_splitting_meV": 0, "valence_spin_splitting_coefficient_α_eV_Å": 0, "conduction_spin_splitting_meV": 0, "conduction_spin_splitting_coefficient_α_eV_Å": 0}, "ground_state": {"method": "r²SCAN", "program": "dft", "energy_above_hull_meV_per_atom": 1, "magnetic_order": "none"}, "notes_on_the_results": {"notes": ["Without the coupling, neither edge is a threefold level that lies clear of the other bands, so no split-off energy is given.", "The remaining notes are on the crystal's structure and ground state.", "In r²SCAN, a gap as narrow as this crystal's is often half the real one, or less."]}, "run_times": {"this_property": ["r²SCAN+SOC single point with band energies (10 atoms, 75 k-points, with a search for the band edges over many further k-points): 12 s on 16 vCPUs (AMD EPYC)."]}}